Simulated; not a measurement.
{"title": "On bare α-Al₂O₃(0001), one Al atom takes 3 Cl and then 2 py", "sort": "ligand addition", "process": "A model of a step in thermal atomic layer etching. Materials and reagents are varied systematically, so this pair needn't be a known or workable etch.", "surface": "bare α-Al₂O₃(0001). The reacting atom is one of the top Al atoms, chosen for its low coordination. It starts with 3 O as neighbours.", "notation": "Each energy is that of its equation's right side less the left, so it's negative where energy is released. What isn't in square brackets is a gas. py is pyridine.", "series": [{"series": "On oxides, a metal atom takes 3 Cl and then 2 py", "what_changes": "the surface", "here": "bare α-Al₂O₃(0001)"}, {"series": "On bare α-Al₂O₃(0001), one Al atom takes 3 Cl and then 2 of a neutral base", "what_changes": "the ligand", "here": "py"}, {"series": "On bare α-Al₂O₃(0001), one Al atom takes 3 Cl and then one py after another", "what_changes": "their number", "here": 2}], "method": {"slab": "The slab was cut from the bulk crystal, with 4 Al–O₃–Al layers, of which the lowest is held. Its back is bare and relaxed. For this record DFT relaxed all but the 35 held atoms of the slab's 140 (Al₅₆O₈₄), in a periodic cell of 12.58 by 12.58 Å at 120° (1.37 nm²) that is 27.5 Å high.", "dft": "Plane-wave PAW DFT in our DFT code, with a cutoff of 570 eV (around which the plane waves fade out), the Γ point alone, Gaussian smearing of 0.02 eV and a dipole correction. Each gas is one molecule in a box, at the same cutoff. Structures were converged on r²SCAN+rVV10's own forces, to 0.03 eV/Å unless a doubt says otherwise, by our optimiser, in which a learned potential only chooses the next point. Each energy is then a single point with a search for lower electronic states, magnetic ones included. The values in HSE06-D3(BJ), rev-vdW-DF2, RPBE and ωB97M-V are such single points on r²SCAN+rVV10's structures, and not those methods' own minima or saddles. RPBE has no dispersion term, so can put a state that dispersion binds, as it does a large adsorbed molecule, far too high.", "search": "Each changed surface was searched with the potential PET-MAD-S 1.6, learned from r²SCAN without spin, with D3(BJ) added, in 480 to 816 relaxations from random starts, short hot dynamics, ligands placed anew, hops of anions and hops of protons. Only forms in which every ligand is whole and bonded to the reacting atom, and no other metal atom has moved by over 1.6 Å, were counted. Those counts include a deeper search, from new starts and with more moves of anions, for the surface with 3 Cl and 1 py on its Al atom and 3 H on its O atoms, the surface with 3 Cl and 2 py on its Al atom and 3 H on its O atoms and the surface without its Al atom and with 3 H in its place. Some of its starts had the Cl and OH where other ligands' searches had put them. The vacancy was also searched without the limit on moves, which gained 0.1 eV at most. More starts were then made from these states' forms and their relatives' (with other ligands, or more or fewer, on this slab or a like one), and most were first relaxed and ranked with a second learned potential. Such a start led DFT to the given form of [the surface with 3 Cl and 2 py on its Al atom and 3 H on its O atoms]. This record's counts and times leave out that ranking, and the starts that weren't kept. Molecules' shapes and spins were searched with the learned potential OrbMol-v2. DFT relaxed the lowest one or few of each, and its own lowest is given. A lower form may exist.", "crystal": "The bulk crystal is Al₂O₃ in the space group R-3c, relaxed in r²SCAN+rVV10, with a 5×5×5 mesh of k-points."}, "known_errors": ["This sort of step hasn't been checked against measurements on surfaces.", "A search with twice the effort and another seed led DFT to a form of one of the changed surfaces over 0.1 eV lower in 11 of 46 repeated cases (by up to 1.33 eV). Those repeats were made without any deeper search. On halides, slabs with 1.5 to 2.1 times the atoms changed 12 cases' energies by 0.076 eV on average (2.1% of their mean size), and by at most 0.22. VASP, on the same structures and where it found the same total moments, changed 26 cases' energies by 0.035 eV on average (1.3% of their mean size), and by at most 0.18. A finer k-mesh changed 24 cases' energies by 0.007 eV on average (0.2% of their mean size), and by at most 0.08.", "With two or more ligands on the atom, one search alone can miss a far lower form. ", "Molecules and crystals passed our check of the changes between like cases, against measured or tabulated enthalpies, which include the vibrations that these energies lack. r²SCAN+rVV10's mean errors, with their shares of the enthalpies' mean size, were 0.17 eV (5%) for 19 sublimations of halides, 0.10 eV (9%) for 13 gaseous dimers and adducts, 0.31 eV (33%) for 9 gas reactions that each exchange two to four F for Cl (half of it from InF₃ alone) and 0.33 eV (35%) for 4 reactions that form gaseous acetylacetonates. In the first two groups its values mostly lie above the enthalpies. On r²SCAN+rVV10's structures the four shares were 4, 8, 50 and 52% in HSE06-D3(BJ); 11, 10, 39 and 46% in rev-vdW-DF2; 43, 42, 41 and 53% in RPBE; 4, 5, 35 and 24% in ωB97M-V.", "Energies are electronic ones, extrapolated to no smearing, with no zero-point, thermal or entropy terms and no spin–orbit coupling. They hold for this slab and coverage, and the slab's size wasn't varied for this case.", "These are differences between minima. No barrier was calculated, nor any decomposition of the ligands, and each gas is the one written molecule, though some would condense or form larger ones."], "doubts": ["Some of these results are doubtful; see the notes after them."], "values": [{"quantity": "energy to take up the last ligand", "definition": "[the surface with 3 Cl and 1 py on its Al atom and 3 H on its O atoms] + pyridine → [the surface with 3 Cl and 2 py on its Al atom and 3 H on its O atoms]", "eV": {"r²SCAN+rVV10": -0.88, "HSE06-D3(BJ)": -1.03, "rev-vdW-DF2": -0.73, "RPBE": 0.23, "ωB97M-V": -0.91}, "agreement": "The 4 methods with dispersion agree on the sign, and span 0.30 eV, or 34% of r²SCAN+rVV10's value. RPBE, without dispersion, has the opposite sign to r²SCAN+rVV10."}, {"quantity": "energy for the atom to leave with its ligands", "definition": "[the surface with 3 Cl and 2 py on its Al atom and 3 H on its O atoms] → [the surface without its Al atom and with 3 H in its place] + AlCl₃(py)₂", "eV": {"r²SCAN+rVV10": 2.86, "HSE06-D3(BJ)": 3.31, "rev-vdW-DF2": 2.53, "RPBE": 0.63, "ωB97M-V": 2.92}, "agreement": "The 4 methods with dispersion agree on the sign, and span 0.78 eV, or 27% of r²SCAN+rVV10's value. RPBE, without dispersion, has the same sign as r²SCAN+rVV10."}, {"quantity": "energy of the whole removal from this site", "definition": "[the starting surface] + 3 HCl + 2 pyridine → [the surface without its Al atom and with 3 H in its place] + AlCl₃(py)₂", "eV": {"r²SCAN+rVV10": -3.94, "HSE06-D3(BJ)": -3.72, "rev-vdW-DF2": -3.55, "RPBE": -2.76, "ωB97M-V": -3.76}, "agreement": "The 4 methods with dispersion agree on the sign, and span 0.39 eV, or 10% of r²SCAN+rVV10's value. RPBE, without dispersion, has the same sign as r²SCAN+rVV10."}, {"quantity": "energy of the whole removal from the bulk crystal", "definition": "[one Al atom's share of the bulk crystal] + 3 HCl + 2 pyridine → AlCl₃(py)₂ + 1.5 H₂O", "eV": {"r²SCAN+rVV10": -1.02, "HSE06-D3(BJ)": -0.95, "rev-vdW-DF2": -0.99, "RPBE": -1.06, "ωB97M-V": -0.92}, "agreement": "The 4 methods with dispersion agree on the sign, and span 0.10 eV, or 10% of r²SCAN+rVV10's value. RPBE, without dispersion, has the same sign as r²SCAN+rVV10."}], "notes": ["In the search for the surface with 3 Cl and 1 py on its Al atom and 3 H on its O atoms, the learned potential met a form 3.01 eV below its own lowest, in which a ligand was no longer bonded to the reacting atom, and which DFT didn't calculate (DFT met a form 0.87 eV lower in which a ligand was no longer bonded to the reacting atom). That form was passed over, so the state may be metastable.", "With 3 Cl and 1 py, the Al atom has moved 4.6 Å from its site, and is already partly removed.", "With 3 Cl and 1 py, a ligand is mainly bonded to a neighbouring Al atom.", "In the search for the surface with 3 Cl and 2 py on its Al atom and 3 H on its O atoms, the learned potential met a form 1.57 eV below the given one, in which a ligand was no longer bonded to the reacting atom, and which DFT didn't calculate. That form was passed over, so the state may be metastable.", "With 3 Cl and 2 py, the Al atom has moved 7.0 Å from its site, and is already partly removed.", "In r²SCAN+rVV10 the first py's uptake costs 1.12 eV. So the state with one may be a forced one, or have a lower form, which makes the second's uptake look stronger."], "states": {"about": "All of these are r²SCAN+rVV10's, unless a key names another method. An atom's number is its place in the cell, and a bonded neighbour is any atom within about 1.3 times the sum of the covalent radii. A slab's gap and edges are those of the whole thin slab at its k-points, surface states and underside included, so they aren't the material's own. Where a molecule has no bound empty level, its LUMO is a state of its box. The dipole is the whole cell's, and is positive where its positive end is on top. Numbers differ from state to state. Positions are those of the reacting atom, its ligands and their bonded neighbours, or of the atoms around a vacancy, with the vacuum along +z.", "each": [{"state": "the starting surface", "formula": "Al₅₆O₈₄", "bonded_neighbours_Å": {"Al139": "O130 1.69, O126 1.69, O118 1.69"}, "bonds_that_tie_it_to_the_surface_Å": {"Al139": [1.69, 1.69, 1.69]}, "bader_charges_e": {"Al139": 2.55}, "gap_eV": {"r²SCAN+rVV10": 5.37, "HSE06-D3(BJ)": 6.18}, "band_edges_from_the_vacuum_eV": {"r²SCAN+rVV10": {"highest_filled": -6.65, "lowest_empty": -1.28}, "HSE06-D3(BJ)": {"highest_filled": -7.37, "lowest_empty": -1.19}}, "dipole_e_Å": 0.01}, {"state": "the surface with 3 Cl and 1 py on its Al atom and 3 H on its O atoms", "formula": "Al₅₆C₅H₈NO₈₄Cl₃", "other_starts_relaxed_by_dft_lie_higher_by_eV": [0.29], "bonded_neighbours_Å": {"Al139": "O123 1.78, N147 1.96, Cl143 2.14, Cl145 2.37, Cl146 2.66", "H141": "O118 0.96", "H142": "O126 0.97", "H144": "O130 0.96"}, "bonds_that_tie_it_to_the_surface_Å": {"Al139": [1.78]}, "ligands'_bonds_to_metal_atoms_Å": ["Cl: Cl143–Al139 2.14", "Cl: Cl145–Al137 2.23, Cl145–Al139 2.37", "Cl: Cl146–Al136 2.18, Cl146–Al139 2.66", "py: N147–Al139 1.96"], "rise_from_its_starting_place_Å": 2.16, "bader_charges_e": {"Al139": 2.51, "Cl143": -0.82, "Cl145": -0.85, "Cl146": -0.84, "N147": -1.51, "sum over the ligands": -2.49}, "gap_eV": {"r²SCAN+rVV10": 3.45, "HSE06-D3(BJ)": 4.61}, "dipole_e_Å": 0.31}, {"state": "the surface with 3 Cl and 2 py on its Al atom and 3 H on its O atoms", "formula": "Al₅₆C₁₀H₁₃N₂O₈₄Cl₃", "other_starts_relaxed_by_dft_lie_higher_by_eV": [0.13, 0.15, 0.19, 0.23], "bonded_neighbours_Å": {"Al139": "N158 2.04, N147 2.04, Cl144 2.15, Cl146 2.29, Cl145 2.35", "H141": "O118 0.97", "H142": "O126 0.96", "H143": "O130 0.96"}, "bonds_that_tie_it_to_the_surface_Å": {"Al139": "none"}, "ligands'_bonds_to_metal_atoms_Å": ["Cl: Cl144–Al139 2.15", "Cl: Cl145–Al137 2.29, Cl145–Al139 2.35", "Cl: Cl146–Al134 2.34, Cl146–Al139 2.29", "py: N147–Al139 2.04", "py: N158–Al139 2.04"], "rise_from_its_starting_place_Å": 3.33, "bader_charges_e": {"Al139": 2.5, "Cl144": -0.82, "Cl145": -0.85, "Cl146": -0.84, "N147": -1.48, "N158": -1.48, "sum over the ligands": -2.48}, "gap_eV": {"r²SCAN+rVV10": 3.6, "HSE06-D3(BJ)": 4.77}, "band_edges_from_the_vacuum_eV": {"r²SCAN+rVV10": {"highest_filled": -6.28, "lowest_empty": -2.68}, "HSE06-D3(BJ)": {"highest_filled": -7.07, "lowest_empty": -2.29}}, "dipole_e_Å": 0.13}, {"state": "pyridine", "formula": "C₅H₅N", "bader_charges_e": {"N1": -1.24}}, {"state": "the surface without its Al atom and with 3 H in its place", "formula": "Al₅₅H₃O₈₄", "bonded_neighbours_Å": {"H140": "O130 0.96", "H141": "O126 0.97", "H142": "O118 0.96", "O130": "H140 0.96, Al111 1.80, Al102 1.89", "O118": "H142 0.96, Al107 1.80, Al104 1.89", "O126": "H141 0.97, Al112 1.79, Al105 1.86"}, "gap_eV": {"r²SCAN+rVV10": 5.38, "HSE06-D3(BJ)": 6.21}, "dipole_e_Å": 0.02}, {"state": "AlCl₃(py)₂", "formula": "AlC₁₀H₁₀N₂Cl₃", "bonded_neighbours_Å": {"Al1": "N16 2.11, N5 2.11, Cl2 2.17, Cl3 2.17, Cl4 2.18"}, "bader_charges_e": {"Al1": 2.5, "Cl2": -0.84, "Cl3": -0.84, "Cl4": -0.84, "N5": -1.42, "N16": -1.42}, "homo_lumo_gap_eV": {"r²SCAN+rVV10": 4.33, "HSE06-D3(BJ)": 5.3}}, {"state": "HCl", "formula": "HCl", "bonded_neighbours_Å": {"H1": "Cl2 1.28"}, "bader_charges_e": {"H1": 0.29, "Cl2": -0.29}}, {"state": "H₂O", "formula": "H₂O", "bonded_neighbours_Å": {"H1": "O2 0.96"}, "bader_charges_e": {"H1": 0.57, "O2": -1.14}}]}, "notes_on_the_results": {"doubts": ["In the surface with 3 Cl and 2 py on its Al atom and 3 H on its O atoms the ligands come within 2.6 Å of their periodic images, so its energy is that of a crowded layer."]}, "run_times": ["r²SCAN+rVV10 relaxation in our DFT code, with the learned potential PET-MAD choosing the steps, 14 runs (140 to 168 atoms): 36 to 260 s each on 16 vCPUs (AMD EPYC, AMD EPYC 9755, Intel Xeon).", "r²SCAN+rVV10 single point in our DFT code, with a search for lower electronic states, 14 runs (140 to 168 atoms): 47 to 311 s each on 16 vCPUs (AMD EPYC, AMD EPYC 9755, Intel Xeon).", "search for low forms with the learned potential PET-MAD and D3(BJ), 24 runs (142 to 170 atoms): 1,371 to 8,160 s each on 16 vCPUs (AMD EPYC, Intel Xeon).", "search for low forms with the learned potential PET-MAD and D3(BJ) (140 atoms): 2,277 s on 32 vCPUs (Intel Xeon).", "rev-vdW-DF2 single point in our DFT code, with a search for lower electronic states, 5 runs (140 to 168 atoms): 32 to 102 s each on 16 vCPUs (AMD EPYC, AMD EPYC 9755).", "RPBE single point in our DFT code, with a search for lower electronic states, 5 runs (140 to 168 atoms): 20 to 63 s each on 16 vCPUs (AMD EPYC, AMD EPYC 9755).", "HSE06-D3(BJ) single point in our DFT code, with a search for lower electronic states, 3 runs (140 to 142 atoms): 14 to 16 s each on one H200.", "ωB97M-V single point in our DFT code, with a search for lower electronic states, 2 runs (140 to 142 atoms): 20 to 26 s each on one H200.", "HSE06-D3(BJ) single point in our DFT code, with a search for lower electronic states, 2 runs (157 to 168 atoms): 19 s each on one H100.", "ωB97M-V single point in our DFT code, with a search for lower electronic states, 3 runs (142 to 168 atoms): 29 to 33 s each on one H100.", "search for a molecule's low forms with the learned potential OrbMol-v2, 4 runs (2 to 26 atoms): 8 to 96 s each on 8 vCPUs (AMD EPYC, Intel Xeon).", "r²SCAN+rVV10 relaxation of a molecule in our DFT code, with the learned potential OrbMol-v2 choosing the steps, 4 runs (2 to 26 atoms): 13 to 208 s each on 16 vCPUs (AMD EPYC, Intel Xeon).", "r²SCAN+rVV10 single point of a molecule in our DFT code, with a search for lower electronic states, 3 runs (2 to 11 atoms): 32 to 74 s each on 8 vCPUs (AMD EPYC).", "rev-vdW-DF2 single point of a molecule in our DFT code, with a search for lower electronic states, 3 runs (2 to 11 atoms): 18 to 30 s each on 8 vCPUs (AMD EPYC).", "RPBE single point of a molecule in our DFT code, with a search for lower electronic states, 3 runs (2 to 11 atoms): 9 to 16 s each on 8 vCPUs (AMD EPYC).", "HSE06-D3(BJ) single point of a molecule in our DFT code, with a search for lower electronic states, 3 runs (2 to 11 atoms): 17 to 37 s each on 8 vCPUs (AMD EPYC).", "ωB97M-V single point of a molecule in our DFT code, with a search for lower electronic states, 3 runs (2 to 11 atoms): 60 to 92 s each on 8 vCPUs (AMD EPYC).", "r²SCAN+rVV10 single point of a molecule in our DFT code, with a search for lower electronic states (26 atoms): 73 s on 16 vCPUs (AMD EPYC).", "rev-vdW-DF2 single point of a molecule in our DFT code, with a search for lower electronic states (26 atoms): 57 s on 16 vCPUs (Intel Xeon).", "RPBE single point of a molecule in our DFT code, with a search for lower electronic states (26 atoms): 34 s on 16 vCPUs (Intel Xeon).", "HSE06-D3(BJ) single point of a molecule in our DFT code, with a search for lower electronic states (26 atoms): 186 s on 16 vCPUs (Intel Xeon).", "ωB97M-V single point of a molecule in our DFT code, with a search for lower electronic states (26 atoms): 207 s on 16 vCPUs (Intel Xeon).", "r²SCAN+rVV10 single point of the bulk crystal in our DFT code, with a search for lower electronic states (10 atoms): 4 s on 16 vCPUs (AMD EPYC).", "rev-vdW-DF2 single point of the bulk crystal in our DFT code, with a search for lower electronic states (10 atoms): 5 s on 16 vCPUs (AMD EPYC).", "RPBE single point of the bulk crystal in our DFT code, with a search for lower electronic states (10 atoms): 4 s on 16 vCPUs (AMD EPYC).", "HSE06-D3(BJ) single point of the bulk crystal in our DFT code, with a search for lower electronic states (10 atoms): 13 s on one H200.", "ωB97M-V single point of the bulk crystal in our DFT code, with a search for lower electronic states (10 atoms): 15 s on one H200."]}